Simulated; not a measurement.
{"material": "amorphous B₂Hf₂O₇ on GaN", "family": "amorphous insulators on GaN and silicon carbide", "design": {"channel": "GaN", "host": "Hf", "guest": "B", "share": 0.5, "nitrogen": 0}, "what": "one periodic stack of amorphous B₂Hf₂O₇ and GaN(0001), with two interfaces", "formula": "Ga120Hf22B22H18N120O86", "method": "Quenched from the melt with the learned potential PET-MAD, and partly relaxed in r²SCAN with the channel's inner planes held. The barriers use this stack's line-up, HSE06 edges for the channel, and dielectric-dependent PBE0 edges for the vibrating glass. The channel is two mirrored halves, whose backs are capped with hydrogen and face each other across a gap.", "check_against_measurements": {"summary": "Barriers for holes were compared with 18 photoemission values from three groups, mostly of simple oxides on GaN. A change of insulator within one group's values was 0.63 eV off, against 1.03 eV for predicting no change, but among the metal oxides alone it was hardly better than predicting no change. Barriers for electrons failed the same check (1.6 eV off, no better than no change), and oxynitrides, the interface's own dipole and the other properties are unchecked.", "properties": {"barrier for holes": {"bar": "missed, with an error in a change of 0.63 eV, where 0.5 was allowed and predicting no change gives 1.03", "least_change_taken_as_resolved": "0.65 eV"}}, "failed": {"barrier for electrons": "an error in a change of 1.63 eV, against a bar of 0.50 and 1.60 for predicting no change"}}, "known_limit": "Against 12 measured cases on GaN and SiC, ten of this method's conduction edges were within about 0.8 eV, as often high as low. MgO's was about 3 eV too low, and that of an oxide of Al and Ti 1.5 eV too high. So a change in the barrier for electrons between insulators was no better than predicting none.", "caveats": ["By our own rule, a cell is partly crystallised if its cations' strongest Bragg peak is over half a perfect crystal's. Glassy ones have 0.15 to 0.4 of it, and some lie between.", "The hybrid's gaps of these glasses can miss those of real films by about 2 eV either way. Silica's is 9.9 eV against a measured 8.9 (Afanas'ev and Stesmans, 2000), and MgO's barriers on GaN are 2.3 eV for holes and 0.1 for electrons, against a measured 1.2 and 2.8 (Supardan and colleagues, 2019)."], "against_photoemission": "This very pair wasn't compared. In the check's HfO₂ on GaN, the barrier for holes is 0.31 eV above the median of 2 series of measurements (whose values span 1.3 eV). This design may miss by another amount.", "quench_ps": 13.8, "partly_crystallised": false, "strongest_bragg_peak_of_the_cations": 0.211, "barriers_ev": {"electrons": 2.489, "holes": 1.679}, "r2scan_gap_at_one_k_point_ev": 2.35, "largest_force_left_ev_angstrom": 0.087, "structure_from_learned_potential": {"lattice_angstrom": [[9.567, 5.524, 0.0], [-9.567, 5.524, 0.0], [0.0, 0.0, 47.141]], "sites_fractional": [["Ga", 0.9975, 0.5006, 0.5939], ["Ga", 0.1616, 0.8284, 0.594], ["Ga", 0.988, 0.9941, 0.5968], ["Ga", 0.1711, 0.3307, 0.5976], ["Ga", 0.3352, 0.6636, 0.5961], ["Ga", 0.3267, 0.164, 0.5948], ["Ga", 0.5004, 0.5015, 0.5915], ["Ga", 0.6641, 0.8347, 0.5934], ["Ga", 0.4939, 0.999, 0.5942], ["Ga", 0.6704, 0.3328, 0.5953], ["Ga", 0.8238, 0.6619, 0.596], ["Ga", 0.8307, 0.162, 0.596], ["N", 0.1682, 0.6644, 0.582], ["N", 0.3274, 0.9982, 0.5812], ["N", 0.1578, 0.1601, 0.5824], ["N", 0.3286, 0.4972, 0.5808], ["N", 0.4952, 0.8325, 0.5812], ["N", 0.4989, 0.3286, 0.5824], ["N", 0.669, 0.6719, 0.5798], ["N", 0.8307, 0.9986, 0.5799], ["N", 0.6636, 0.1632, 0.5819], ["N", 0.8309, 0.5012, 0.5806], ["N", 0.9938, 0.8297, 0.5828], ["N", 0.0016, 0.3327, 0.5838], ["Ga", 0.1675, 0.6663, 0.5403], ["Ga", 0.3326, 0.9999, 0.5399], ["Ga", 0.1646, 0.1657, 0.5407], ["Ga", 0.3316, 0.4996, 0.5399], ["Ga", 0.4993, 0.8329, 0.54], ["Ga", 0.5002, 0.3321, 0.5403], ["Ga", 0.6683, 0.6684, 0.5392], ["Ga", 0.8335, 1.0, 0.5397], ["Ga", 0.6668, 0.1661, 0.5404], ["Ga", 0.8328, 0.5007, 0.5398], ["Ga", 0.9984, 0.8331, 0.5408], ["Ga", 0.0007, 0.3327, 0.5412], ["N", 0.0, 0.5, 0.5265], ["N", 0.1667, 0.8333, 0.5265], ["N", 0.0, 0.0, 0.5265], ["N", 0.1667, 0.3333, 0.5265], ["N", 0.3333, 0.6667, 0.5265], ["N", 0.3333, 0.1667, 0.5265], ["N", 0.5, 0.5, 0.5265], ["N", 0.6667, 0.8333, 0.5265], ["N", 0.5, 0.0, 0.5265], ["N", 0.6667, 0.3333, 0.5265], ["N", 0.8333, 0.6667, 0.5265], ["N", 0.8333, 0.1667, 0.5265], ["Ga", 0.0, 0.5, 0.485], ["Ga", 0.1667, 0.8333, 0.485], ["Ga", 0.0, 0.0, 0.485], ["Ga", 0.1667, 0.3333, 0.485], ["Ga", 0.3333, 0.6667, 0.485], ["Ga", 0.3333, 0.1667, 0.485], ["Ga", 0.5, 0.5, 0.485], ["Ga", 0.6667, 0.8333, 0.485], ["Ga", 0.5, 0.0, 0.485], ["Ga", 0.6667, 0.3333, 0.485], ["Ga", 0.8333, 0.6667, 0.485], ["Ga", 0.8333, 0.1667, 0.485], ["N", 0.1667, 0.6667, 0.4714], ["N", 0.3333, 1.0, 0.4714], ["N", 0.1667, 0.1667, 0.4714], ["N", 0.3333, 0.5, 0.4714], ["N", 0.5, 0.8333, 0.4714], ["N", 0.5, 0.3333, 0.4714], ["N", 0.6667, 0.6667, 0.4714], ["N", 0.8333, 1.0, 0.4714], ["N", 0.6667, 0.1667, 0.4714], ["N", 0.8333, 0.5, 0.4714], ["N", 0.0, 0.8333, 0.4714], ["N", 1.0, 0.3333, 0.4714], ["Ga", 0.1667, 0.6667, 0.4299], ["Ga", 0.3333, 1.0, 0.4299], ["Ga", 0.1667, 0.1667, 0.4299], ["Ga", 0.3333, 0.5, 0.4299], ["Ga", 0.5, 0.8333, 0.4299], ["Ga", 0.5, 0.3333, 0.4299], ["Ga", 0.6667, 0.6667, 0.4299], ["Ga", 0.8333, 1.0, 0.4299], ["Ga", 0.6667, 0.1667, 0.4299], ["Ga", 0.8333, 0.5, 0.4299], ["Ga", 0.0, 0.8333, 0.4299], ["Ga", 1.0, 0.3333, 0.4299], ["N", 0.0, 0.5, 0.4163], ["N", 0.1667, 0.8333, 0.4163], ["N", 0.0, 0.0, 0.4163], ["N", 0.1667, 0.3333, 0.4163], ["N", 0.3333, 0.6667, 0.4163], ["N", 0.3333, 0.1667, 0.4163], ["N", 0.5, 0.5, 0.4163], ["N", 0.6667, 0.8333, 0.4163], ["N", 0.5, 0.0, 0.4163], ["N", 0.6667, 0.3333, 0.4163], ["N", 0.8333, 0.6667, 0.4163], ["N", 0.8333, 0.1667, 0.4163], ["Ga", 0.0, 0.5, 0.3748], ["Ga", 0.1667, 0.8333, 0.3748], ["Ga", 0.0, 0.0, 0.3748], ["Ga", 0.1667, 0.3333, 0.3748], ["Ga", 0.3333, 0.6667, 0.3748], ["Ga", 0.3333, 0.1667, 0.3748], ["Ga", 0.5, 0.5, 0.3748], ["Ga", 0.6667, 0.8333, 0.3748], ["Ga", 0.5, 0.0, 0.3748], ["Ga", 0.6667, 0.3333, 0.3748], ["Ga", 0.8333, 0.6667, 0.3748], ["Ga", 0.8333, 0.1667, 0.3748], ["N", 0.1667, 0.6667, 0.3612], ["N", 0.3333, 1.0, 0.3612], ["N", 0.1667, 0.1667, 0.3612], ["N", 0.3333, 0.5, 0.3612], ["N", 0.5, 0.8333, 0.3612], ["N", 0.5, 0.3333, 0.3612], ["N", 0.6667, 0.6667, 0.3612], ["N", 0.8333, 1.0, 0.3612], ["N", 0.6667, 0.1667, 0.3612], ["N", 0.8333, 0.5, 0.3612], ["N", 0.0, 0.8333, 0.3612], ["N", 1.0, 0.3333, 0.3612], ["H", 0.3333, 1.0, 0.3396], ["H", 0.1667, 0.1667, 0.3396], ["H", 0.3333, 0.5, 0.3396], ["H", 0.5, 0.8333, 0.3396], ["H", 0.6667, 0.6667, 0.3396], ["H", 0.6667, 0.1667, 0.3396], ["H", 0.8333, 0.5, 0.3396], ["H", 0.0, 0.8333, 0.3396], ["H", 1.0, 0.3333, 0.3396], ["Ga", 0.9999, 0.4993, 0.9987], ["Ga", 0.1703, 0.8325, 0.0015], ["Ga", 0.9934, 0.9958, 0.0032], ["Ga", 0.1629, 0.3319, 0.9977], ["Ga", 0.3302, 0.6629, 0.9999], ["Ga", 0.3291, 0.1634, 0.9981], ["Ga", 0.497, 0.4954, 0.9987], ["Ga", 0.6654, 0.8293, 0.0038], ["Ga", 0.5049, 0.0, 0.9997], ["Ga", 0.6637, 0.327, 0.9988], ["Ga", 0.8304, 0.6616, 0.0017], ["Ga", 0.8337, 0.1661, 0.0009], ["N", 0.1666, 0.6657, 0.0142], ["N", 0.337, 0.0018, 0.0127], ["N", 0.1627, 0.1637, 0.0129], ["N", 0.3309, 0.4974, 0.0128], ["N", 0.4977, 0.8295, 0.0138], ["N", 0.4959, 0.3281, 0.0125], ["N", 0.6613, 0.6596, 0.0147], ["N", 0.8306, 0.9973, 0.0153], ["N", 0.6664, 0.1642, 0.0148], ["N", 0.8313, 0.4957, 0.0128], ["N", 0.0013, 0.8311, 0.0142], ["N", 0.0014, 0.3349, 0.0133], ["Ga", 0.1666, 0.666, 0.0552], ["Ga", 0.3347, 0.0013, 0.0546], ["Ga", 0.1672, 0.1675, 0.0547], ["Ga", 0.3332, 0.4996, 0.0543], ["Ga", 0.499, 0.8329, 0.0553], ["Ga", 0.4998, 0.3326, 0.0542], ["Ga", 0.6652, 0.6646, 0.0556], ["Ga", 0.8331, 0.0005, 0.0562], ["Ga", 0.6666, 0.1666, 0.0552], ["Ga", 0.8331, 0.4985, 0.0546], ["Ga", 0.0004, 0.8328, 0.0556], ["Ga", 0.001, 0.3341, 0.0546], ["N", 0.0, 0.5, 0.0687], ["N", 0.1667, 0.8333, 0.0687], ["N", 0.0, 0.0, 0.0687], ["N", 0.1667, 0.3333, 0.0687], ["N", 0.3333, 0.6667, 0.0687], ["N", 0.3333, 0.1667, 0.0687], ["N", 0.5, 0.5, 0.0687], ["N", 0.6667, 0.8333, 0.0687], ["N", 0.5, 0.0, 0.0687], ["N", 0.6667, 0.3333, 0.0687], ["N", 0.8333, 0.6667, 0.0687], ["N", 0.8333, 0.1667, 0.0687], ["Ga", 0.0, 0.5, 0.1102], ["Ga", 0.1667, 0.8333, 0.1102], ["Ga", 0.0, 0.0, 0.1102], ["Ga", 0.1667, 0.3333, 0.1102], ["Ga", 0.3333, 0.6667, 0.1102], ["Ga", 0.3333, 0.1667, 0.1102], ["Ga", 0.5, 0.5, 0.1102], ["Ga", 0.6667, 0.8333, 0.1102], ["Ga", 0.5, 0.0, 0.1102], ["Ga", 0.6667, 0.3333, 0.1102], ["Ga", 0.8333, 0.6667, 0.1102], ["Ga", 0.8333, 0.1667, 0.1102], ["N", 0.1667, 0.6667, 0.1238], ["N", 0.3333, 1.0, 0.1238], ["N", 0.1667, 0.1667, 0.1238], ["N", 0.3333, 0.5, 0.1238], ["N", 0.5, 0.8333, 0.1238], ["N", 0.5, 0.3333, 0.1238], ["N", 0.6667, 0.6667, 0.1238], ["N", 0.8333, 1.0, 0.1238], ["N", 0.6667, 0.1667, 0.1238], ["N", 0.8333, 0.5, 0.1238], ["N", 0.0, 0.8333, 0.1238], ["N", 1.0, 0.3333, 0.1238], ["Ga", 0.1667, 0.6667, 0.1653], ["Ga", 0.3333, 1.0, 0.1653], ["Ga", 0.1667, 0.1667, 0.1653], ["Ga", 0.3333, 0.5, 0.1653], ["Ga", 0.5, 0.8333, 0.1653], ["Ga", 0.5, 0.3333, 0.1653], ["Ga", 0.6667, 0.6667, 0.1653], ["Ga", 0.8333, 1.0, 0.1653], ["Ga", 0.6667, 0.1667, 0.1653], ["Ga", 0.8333, 0.5, 0.1653], ["Ga", 0.0, 0.8333, 0.1653], ["Ga", 1.0, 0.3333, 0.1653], ["N", 0.0, 0.5, 0.1789], ["N", 0.1667, 0.8333, 0.1789], ["N", 0.0, 0.0, 0.1789], ["N", 0.1667, 0.3333, 0.1789], ["N", 0.3333, 0.6667, 0.1789], ["N", 0.3333, 0.1667, 0.1789], ["N", 0.5, 0.5, 0.1789], ["N", 0.6667, 0.8333, 0.1789], ["N", 0.5, 0.0, 0.1789], ["N", 0.6667, 0.3333, 0.1789], ["N", 0.8333, 0.6667, 0.1789], ["N", 0.8333, 0.1667, 0.1789], ["Ga", 0.0, 0.5, 0.2204], ["Ga", 0.1667, 0.8333, 0.2204], ["Ga", 0.0, 0.0, 0.2204], ["Ga", 0.1667, 0.3333, 0.2204], ["Ga", 0.3333, 0.6667, 0.2204], ["Ga", 0.3333, 0.1667, 0.2204], ["Ga", 0.5, 0.5, 0.2204], ["Ga", 0.6667, 0.8333, 0.2204], ["Ga", 0.5, 0.0, 0.2204], ["Ga", 0.6667, 0.3333, 0.2204], ["Ga", 0.8333, 0.6667, 0.2204], ["Ga", 0.8333, 0.1667, 0.2204], ["N", 0.1667, 0.6667, 0.234], ["N", 0.3333, 1.0, 0.234], ["N", 0.1667, 0.1667, 0.234], ["N", 0.3333, 0.5, 0.234], ["N", 0.5, 0.8333, 0.234], ["N", 0.5, 0.3333, 0.234], ["N", 0.6667, 0.6667, 0.234], ["N", 0.8333, 1.0, 0.234], ["N", 0.6667, 0.1667, 0.234], ["N", 0.8333, 0.5, 0.234], ["N", 0.0, 0.8333, 0.234], ["N", 1.0, 0.3333, 0.234], ["H", 0.3333, 1.0, 0.2556], ["H", 0.1667, 0.1667, 0.2556], ["H", 0.3333, 0.5, 0.2556], ["H", 0.5, 0.8333, 0.2556], ["H", 0.6667, 0.6667, 0.2556], ["H", 0.6667, 0.1667, 0.2556], ["H", 0.8333, 0.5, 0.2556], ["H", 0.0, 0.8333, 0.2556], ["H", 1.0, 0.3333, 0.2556], ["O", 0.6684, 0.8822, 0.6319], ["O", 0.3701, 0.7961, 0.9118], ["O", 0.534, 0.5484, 0.6275], ["B", 0.5483, 0.6834, 0.7083], ["O", 0.9832, 0.959, 0.8528], ["O", 0.9245, 0.9648, 0.6353], ["O", 0.1467, 0.1507, 0.6702], ["O", 0.4307, 0.116, 0.6889], ["Hf", 0.7025, 0.1729, 0.9393], ["O", 0.7875, 0.1886, 0.7248], ["O", 0.6086, 0.0797, 0.8452], ["O", 0.9679, 0.2887, 0.7825], ["B", 0.8945, 0.6994, 0.9046], ["O", 0.7887, 0.7323, 0.9092], ["Hf", 0.5138, 0.3579, 0.7026], ["Hf", 0.4181, 0.52, 0.6592], ["O", 0.6069, 0.5596, 0.8794], ["O", 0.3373, 0.6891, 0.9604], ["O", 0.5914, 0.0257, 0.6894], ["O", 0.5002, 0.3626, 0.8261], ["O", 0.1458, 0.8194, 0.8583], ["O", 0.4435, 0.1168, 0.822], ["O", 0.4524, 0.9816, 0.6339], ["O", 0.1616, 0.1594, 0.7606], ["O", 0.9449, 0.5906, 0.8212], ["Hf", 0.036, 0.6137, 0.8613], ["O", 0.5278, 0.7162, 0.6806], ["B", 0.6506, 0.6634, 0.8993], ["O", 0.8389, 0.1632, 0.9631], ["O", 0.2444, 0.4539, 0.687], ["O", 0.477, 0.4695, 0.9601], ["B", 0.777, 0.4977, 0.7462], ["O", 0.2818, 0.1436, 0.9581], ["O", 0.1384, 0.5933, 0.8977], ["O", 0.1684, 0.503, 0.7696], ["O", 0.0212, 0.7714, 0.9198], ["O", 0.4768, 0.542, 0.7136], ["Hf", 0.7423, 0.992, 0.7156], ["B", 0.2597, 0.2365, 0.6521], ["O", 0.0732, 0.3703, 0.7209], ["B", 0.2334, 0.4901, 0.8332], ["O", 0.6571, 0.2942, 0.9612], ["O", 0.8624, 0.2845, 0.9096], ["B", 0.8098, 0.9998, 0.6425], ["O", 0.6436, 0.9856, 0.9118], ["Hf", 0.3276, 0.3386, 0.937], ["O", 0.8502, 0.4817, 0.6729], ["Hf", 0.1144, 0.9652, 0.9412], ["O", 0.6334, 0.5379, 0.6752], ["B", 0.565, 0.1043, 0.8199], ["O", 0.9447, 0.9445, 0.9618], ["O", 0.6325, 0.4341, 0.7435], ["Hf", 0.4996, 0.8528, 0.6566], ["O", 0.0964, 0.629, 0.6947], ["B", 0.8817, 0.3333, 0.8851], ["O", 0.1784, 0.3291, 0.9593], ["O", 0.9336, 0.0035, 0.7203], ["Hf", 0.985, 0.974, 0.6799], ["B", 0.9571, 0.0061, 0.8307], ["O", 0.8151, 0.6429, 0.6363], ["O", 0.8418, 0.4197, 0.7434], ["Hf", 0.5296, 0.4422, 0.782], ["O", 0.8342, 0.1294, 0.6333], ["B", 0.85, 0.487, 0.8082], ["Hf", 0.334, 0.6296, 0.8829], ["Hf", 0.5164, 0.9723, 0.88], ["O", 0.159, 0.3935, 0.8137], ["B", 0.2398, 0.7075, 0.6993], ["O", 0.8601, 0.7412, 0.6799], ["O", 0.884, 0.6062, 0.8852], ["Hf", 0.279, 0.5018, 0.7359], ["B", 0.0997, 0.3996, 0.7881], ["O", 0.293, 0.1378, 0.6343], ["B", 0.5634, 0.1345, 0.692], ["O", 0.2461, 0.3388, 0.6341], ["O", 0.3477, 0.2688, 0.7276], ["O", 0.3707, 0.6718, 0.6355], ["O", 0.7099, 0.6253, 0.7884], ["O", 0.3181, 0.8157, 0.6797], ["B", 0.1062, 0.3766, 0.6917], ["O", 0.15, 0.8184, 0.6333], ["O", 0.3955, 0.2362, 0.775], ["Hf", 0.0112, 0.6934, 0.6637], ["O", 0.5395, 0.9905, 0.9613], ["O", 0.4211, 0.2695, 0.9011], ["B", 0.4141, 0.2175, 0.8281], ["O", 0.6226, 0.7891, 0.7262], ["O", 0.0322, 0.54, 0.961], ["O", 0.3645, 0.0368, 0.8871], ["O", 0.46, 0.7943, 0.8613], ["O", 0.2989, 0.1854, 0.846], ["Hf", 0.8861, 0.3709, 0.7038], ["B", 0.8217, 0.7033, 0.7717], ["Hf", 0.2958, 0.9855, 0.6591], ["O", 0.7229, 0.3396, 0.6328], ["O", 0.9735, 0.5211, 0.6326], ["O", 0.3044, 0.681, 0.7209], ["O", 0.1189, 0.8937, 0.6821], ["B", 0.4589, 0.1688, 0.8985], ["O", 0.6227, 0.1099, 0.7944], ["B", 0.8132, 0.8136, 0.9603], ["O", 0.6927, 0.8244, 0.9629], ["Hf", 0.431, 0.4008, 0.8676], ["O", 0.133, 0.0542, 0.9048], ["O", 0.3232, 0.4406, 0.8993], ["Hf", 0.1661, 0.6835, 0.9372], ["Hf", 0.1783, 0.0024, 0.8681], ["O", 0.1897, 0.8521, 0.9614], ["O", 0.5543, 0.6978, 0.9094], ["O", 0.7583, 0.3814, 0.7954], ["O", 0.8164, 0.6957, 0.9641], ["Hf", 0.7809, 0.221, 0.7683], ["O", 0.9414, 0.0602, 0.8089], ["O", 0.9089, 0.3874, 0.8608], ["Hf", 0.96, 0.0326, 0.7651], ["O", 0.3521, 0.5016, 0.8458], ["O", 0.6543, 0.2742, 0.6978], ["B", 0.3009, 0.218, 0.7546], ["O", 0.4036, 0.4955, 0.7678], ["Hf", 0.5283, 0.8246, 0.9389], ["B", 0.754, 0.6359, 0.6632], ["O", 0.8023, 0.9844, 0.6742], ["O", 0.9089, 0.8433, 0.7737], ["O", 0.8583, 0.6364, 0.7512], ["O", 0.3882, 0.3245, 0.6689], ["O", 0.1953, 0.5765, 0.8464], ["O", 0.7791, 0.0316, 0.7601], ["O", 0.5838, 0.1832, 0.9033], ["B", 0.8409, 0.437, 0.6446], ["O", 0.9935, 0.3295, 0.6747]]}, "structure_after_r2scan": {"lattice_angstrom": [[9.567, 5.524, 0.0], [-9.567, 5.524, 0.0], [0.0, 0.0, 47.141]], "sites_fractional": [["Ga", 0.9997, 0.5021, 0.5937], ["Ga", 0.1636, 0.8322, 0.5944], ["Ga", 0.9896, 0.9955, 0.5965], ["Ga", 0.1731, 0.3304, 0.5977], ["Ga", 0.3358, 0.6647, 0.5963], ["Ga", 0.3328, 0.1675, 0.5931], ["Ga", 0.5023, 0.5035, 0.592], ["Ga", 0.6653, 0.837, 0.5942], ["Ga", 0.494, 0.0012, 0.5949], ["Ga", 0.6724, 0.3348, 0.595], ["Ga", 0.8264, 0.6637, 0.5955], ["Ga", 0.8324, 0.1644, 0.596], ["N", 0.1697, 0.6677, 0.5822], ["N", 0.3288, 0.9991, 0.5807], ["N", 0.1605, 0.161, 0.5823], ["N", 0.3299, 0.4982, 0.581], ["N", 0.4964, 0.8344, 0.5818], ["N", 0.5036, 0.3339, 0.5816], ["N", 0.6703, 0.6741, 0.5801], ["N", 0.8317, 0.0001, 0.5801], ["N", 0.6645, 0.1643, 0.582], ["N", 0.8334, 0.5029, 0.5803], ["N", 0.9954, 0.8315, 0.5826], ["N", 0.0039, 0.3341, 0.5837], ["Ga", 0.1678, 0.667, 0.5404], ["Ga", 0.3329, 0.9996, 0.5397], ["Ga", 0.1646, 0.1658, 0.5406], ["Ga", 0.3317, 0.4997, 0.5401], ["Ga", 0.4995, 0.8334, 0.5404], ["Ga", 0.5012, 0.3334, 0.54], ["Ga", 0.6684, 0.6688, 0.5395], ["Ga", 0.8334, 1.0, 0.5398], ["Ga", 0.6666, 0.166, 0.5405], ["Ga", 0.833, 0.5008, 0.5397], ["Ga", 0.9987, 0.8334, 0.5407], ["Ga", 0.001, 0.3329, 0.5412], ["N", 0.0, 0.5, 0.5265], ["N", 0.1667, 0.8333, 0.5265], ["N", 0.0, 0.0, 0.5265], ["N", 0.1667, 0.3333, 0.5265], ["N", 0.3333, 0.6667, 0.5265], ["N", 0.3333, 0.1667, 0.5265], ["N", 0.5, 0.5, 0.5265], ["N", 0.6667, 0.8333, 0.5265], ["N", 0.5, 0.0, 0.5265], ["N", 0.6667, 0.3333, 0.5265], ["N", 0.8333, 0.6667, 0.5265], ["N", 0.8333, 0.1667, 0.5265], ["Ga", 0.0, 0.5, 0.485], ["Ga", 0.1667, 0.8333, 0.485], ["Ga", 0.0, 0.0, 0.485], ["Ga", 0.1667, 0.3333, 0.485], ["Ga", 0.3333, 0.6667, 0.485], ["Ga", 0.3333, 0.1667, 0.485], ["Ga", 0.5, 0.5, 0.485], ["Ga", 0.6667, 0.8333, 0.485], ["Ga", 0.5, 0.0, 0.485], ["Ga", 0.6667, 0.3333, 0.485], ["Ga", 0.8333, 0.6667, 0.485], ["Ga", 0.8333, 0.1667, 0.485], ["N", 0.1667, 0.6667, 0.4714], ["N", 0.3333, 1.0, 0.4714], ["N", 0.1667, 0.1667, 0.4714], ["N", 0.3333, 0.5, 0.4714], ["N", 0.5, 0.8333, 0.4714], ["N", 0.5, 0.3333, 0.4714], ["N", 0.6667, 0.6667, 0.4714], ["N", 0.8333, 1.0, 0.4714], ["N", 0.6667, 0.1667, 0.4714], ["N", 0.8333, 0.5, 0.4714], ["N", 0.0, 0.8333, 0.4714], ["N", 1.0, 0.3333, 0.4714], ["Ga", 0.1667, 0.6667, 0.4299], ["Ga", 0.3333, 1.0, 0.4299], ["Ga", 0.1667, 0.1667, 0.4299], ["Ga", 0.3333, 0.5, 0.4299], ["Ga", 0.5, 0.8333, 0.4299], ["Ga", 0.5, 0.3333, 0.4299], ["Ga", 0.6667, 0.6667, 0.4299], ["Ga", 0.8333, 1.0, 0.4299], ["Ga", 0.6667, 0.1667, 0.4299], ["Ga", 0.8333, 0.5, 0.4299], ["Ga", 0.0, 0.8333, 0.4299], ["Ga", 1.0, 0.3333, 0.4299], ["N", 0.0, 0.5, 0.4163], ["N", 0.1667, 0.8333, 0.4163], ["N", 0.0, 0.0, 0.4163], ["N", 0.1667, 0.3333, 0.4163], ["N", 0.3333, 0.6667, 0.4163], ["N", 0.3333, 0.1667, 0.4163], ["N", 0.5, 0.5, 0.4163], ["N", 0.6667, 0.8333, 0.4163], ["N", 0.5, 0.0, 0.4163], ["N", 0.6667, 0.3333, 0.4163], ["N", 0.8333, 0.6667, 0.4163], ["N", 0.8333, 0.1667, 0.4163], ["Ga", 0.0, 0.5, 0.3748], ["Ga", 0.1667, 0.8333, 0.3748], ["Ga", 0.0, 0.0, 0.3748], ["Ga", 0.1667, 0.3333, 0.3748], ["Ga", 0.3333, 0.6667, 0.3748], ["Ga", 0.3333, 0.1667, 0.3748], ["Ga", 0.5, 0.5, 0.3748], ["Ga", 0.6667, 0.8333, 0.3748], ["Ga", 0.5, 0.0, 0.3748], ["Ga", 0.6667, 0.3333, 0.3748], ["Ga", 0.8333, 0.6667, 0.3748], ["Ga", 0.8333, 0.1667, 0.3748], ["N", 0.1667, 0.6667, 0.3612], ["N", 0.3333, 1.0, 0.3612], ["N", 0.1667, 0.1667, 0.3612], ["N", 0.3333, 0.5, 0.3612], ["N", 0.5, 0.8333, 0.3612], ["N", 0.5, 0.3333, 0.3612], ["N", 0.6667, 0.6667, 0.3612], ["N", 0.8333, 1.0, 0.3612], ["N", 0.6667, 0.1667, 0.3612], ["N", 0.8333, 0.5, 0.3612], ["N", 0.0, 0.8333, 0.3612], ["N", 1.0, 0.3333, 0.3612], ["H", 0.3333, 1.0, 0.3396], ["H", 0.1667, 0.1667, 0.3396], ["H", 0.3333, 0.5, 0.3396], ["H", 0.5, 0.8333, 0.3396], ["H", 0.6667, 0.6667, 0.3396], ["H", 0.6667, 0.1667, 0.3396], ["H", 0.8333, 0.5, 0.3396], ["H", 0.0, 0.8333, 0.3396], ["H", 1.0, 0.3333, 0.3396], ["Ga", 0.0027, 0.5021, 0.9986], ["Ga", 0.1731, 0.8355, 0.0016], ["Ga", 0.9957, 0.9983, 0.003], ["Ga", 0.1656, 0.3345, 0.9977], ["Ga", 0.3331, 0.6657, 0.9997], ["Ga", 0.332, 0.1663, 0.9983], ["Ga", 0.4994, 0.4978, 0.9988], ["Ga", 0.6679, 0.8313, 0.0038], ["Ga", 0.5083, 0.0034, 0.9998], ["Ga", 0.6676, 0.3304, 0.999], ["Ga", 0.8327, 0.6638, 0.0017], ["Ga", 0.8368, 0.1687, 0.001], ["N", 0.1696, 0.6685, 0.014], ["N", 0.3401, 0.0046, 0.0128], ["N", 0.1649, 0.1658, 0.0128], ["N", 0.3334, 0.4999, 0.0129], ["N", 0.5007, 0.8322, 0.0137], ["N", 0.4989, 0.3306, 0.0125], ["N", 0.6638, 0.6619, 0.0148], ["N", 0.8329, 0.9992, 0.0153], ["N", 0.6696, 0.167, 0.0149], ["N", 0.8347, 0.499, 0.013], ["N", 0.0037, 0.8337, 0.0141], ["N", 0.0042, 0.3378, 0.0133], ["Ga", 0.1669, 0.6663, 0.0551], ["Ga", 0.3351, 0.0017, 0.0547], ["Ga", 0.1673, 0.1678, 0.0547], ["Ga", 0.3333, 0.4999, 0.0543], ["Ga", 0.4992, 0.8332, 0.0552], ["Ga", 0.5, 0.3329, 0.0542], ["Ga", 0.6654, 0.6648, 0.0557], ["Ga", 0.8333, 0.0008, 0.0562], ["Ga", 0.6669, 0.1669, 0.0553], ["Ga", 0.8336, 0.499, 0.0546], ["Ga", 0.0006, 0.8331, 0.0556], ["Ga", 0.0014, 0.3346, 0.0545], ["N", 0.0, 0.5, 0.0687], ["N", 0.1667, 0.8333, 0.0687], ["N", 0.0, 0.0, 0.0687], ["N", 0.1667, 0.3333, 0.0687], ["N", 0.3333, 0.6667, 0.0687], ["N", 0.3333, 0.1667, 0.0687], ["N", 0.5, 0.5, 0.0687], ["N", 0.6667, 0.8333, 0.0687], ["N", 0.5, 0.0, 0.0687], ["N", 0.6667, 0.3333, 0.0687], ["N", 0.8333, 0.6667, 0.0687], ["N", 0.8333, 0.1667, 0.0687], ["Ga", 0.0, 0.5, 0.1102], ["Ga", 0.1667, 0.8333, 0.1102], ["Ga", 0.0, 0.0, 0.1102], ["Ga", 0.1667, 0.3333, 0.1102], ["Ga", 0.3333, 0.6667, 0.1102], ["Ga", 0.3333, 0.1667, 0.1102], ["Ga", 0.5, 0.5, 0.1102], ["Ga", 0.6667, 0.8333, 0.1102], ["Ga", 0.5, 0.0, 0.1102], ["Ga", 0.6667, 0.3333, 0.1102], ["Ga", 0.8333, 0.6667, 0.1102], ["Ga", 0.8333, 0.1667, 0.1102], ["N", 0.1667, 0.6667, 0.1238], ["N", 0.3333, 1.0, 0.1238], ["N", 0.1667, 0.1667, 0.1238], ["N", 0.3333, 0.5, 0.1238], ["N", 0.5, 0.8333, 0.1238], ["N", 0.5, 0.3333, 0.1238], ["N", 0.6667, 0.6667, 0.1238], ["N", 0.8333, 1.0, 0.1238], ["N", 0.6667, 0.1667, 0.1238], ["N", 0.8333, 0.5, 0.1238], ["N", 0.0, 0.8333, 0.1238], ["N", 1.0, 0.3333, 0.1238], ["Ga", 0.1667, 0.6667, 0.1653], ["Ga", 0.3333, 1.0, 0.1653], ["Ga", 0.1667, 0.1667, 0.1653], ["Ga", 0.3333, 0.5, 0.1653], ["Ga", 0.5, 0.8333, 0.1653], ["Ga", 0.5, 0.3333, 0.1653], ["Ga", 0.6667, 0.6667, 0.1653], ["Ga", 0.8333, 1.0, 0.1653], ["Ga", 0.6667, 0.1667, 0.1653], ["Ga", 0.8333, 0.5, 0.1653], ["Ga", 0.0, 0.8333, 0.1653], ["Ga", 1.0, 0.3333, 0.1653], ["N", 0.0, 0.5, 0.1789], ["N", 0.1667, 0.8333, 0.1789], ["N", 0.0, 0.0, 0.1789], ["N", 0.1667, 0.3333, 0.1789], ["N", 0.3333, 0.6667, 0.1789], ["N", 0.3333, 0.1667, 0.1789], ["N", 0.5, 0.5, 0.1789], ["N", 0.6667, 0.8333, 0.1789], ["N", 0.5, 0.0, 0.1789], ["N", 0.6667, 0.3333, 0.1789], ["N", 0.8333, 0.6667, 0.1789], ["N", 0.8333, 0.1667, 0.1789], ["Ga", 0.0, 0.5, 0.2204], ["Ga", 0.1667, 0.8333, 0.2204], ["Ga", 0.0, 0.0, 0.2204], ["Ga", 0.1667, 0.3333, 0.2204], ["Ga", 0.3333, 0.6667, 0.2204], ["Ga", 0.3333, 0.1667, 0.2204], ["Ga", 0.5, 0.5, 0.2204], ["Ga", 0.6667, 0.8333, 0.2204], ["Ga", 0.5, 0.0, 0.2204], ["Ga", 0.6667, 0.3333, 0.2204], ["Ga", 0.8333, 0.6667, 0.2204], ["Ga", 0.8333, 0.1667, 0.2204], ["N", 0.1667, 0.6667, 0.234], ["N", 0.3333, 1.0, 0.234], ["N", 0.1667, 0.1667, 0.234], ["N", 0.3333, 0.5, 0.234], ["N", 0.5, 0.8333, 0.234], ["N", 0.5, 0.3333, 0.234], ["N", 0.6667, 0.6667, 0.234], ["N", 0.8333, 1.0, 0.234], ["N", 0.6667, 0.1667, 0.234], ["N", 0.8333, 0.5, 0.234], ["N", 0.0, 0.8333, 0.234], ["N", 1.0, 0.3333, 0.234], ["H", 0.3333, 1.0, 0.2556], ["H", 0.1667, 0.1667, 0.2556], ["H", 0.3333, 0.5, 0.2556], ["H", 0.5, 0.8333, 0.2556], ["H", 0.6667, 0.6667, 0.2556], ["H", 0.6667, 0.1667, 0.2556], ["H", 0.8333, 0.5, 0.2556], ["H", 0.0, 0.8333, 0.2556], ["H", 1.0, 0.3333, 0.2556], ["O", 0.6698, 0.8896, 0.6325], ["O", 0.3782, 0.8082, 0.912], ["O", 0.5289, 0.5517, 0.628], ["B", 0.5539, 0.6973, 0.7076], ["O", 0.0103, 0.0108, 0.8514], ["O", 0.9287, 0.9709, 0.6351], ["O", 0.1769, 0.1239, 0.6674], ["O", 0.4345, 0.1186, 0.6899], ["Hf", 0.714, 0.1814, 0.9395], ["O", 0.7833, 0.1953, 0.7252], ["O", 0.6242, 0.0989, 0.8464], ["O", 0.9682, 0.3356, 0.7873], ["B", 0.9007, 0.7043, 0.9051], ["O", 0.7972, 0.7412, 0.9093], ["Hf", 0.5263, 0.3739, 0.7021], ["Hf", 0.4144, 0.5264, 0.6598], ["O", 0.6159, 0.5722, 0.8789], ["O", 0.3426, 0.6951, 0.9603], ["O", 0.598, 0.0331, 0.6887], ["O", 0.5095, 0.3782, 0.8261], ["O", 0.1386, 0.8273, 0.859], ["O", 0.4619, 0.1362, 0.822], ["O", 0.4476, 0.9859, 0.6342], ["O", 0.1817, 0.1646, 0.7607], ["O", 0.9398, 0.585, 0.8221], ["Hf", 0.0403, 0.6207, 0.8613], ["O", 0.5314, 0.7257, 0.6799], ["B", 0.6592, 0.6743, 0.8991], ["O", 0.8465, 0.1648, 0.9633], ["O", 0.2425, 0.4458, 0.6879], ["O", 0.481, 0.4744, 0.9602], ["B", 0.7918, 0.5137, 0.746], ["O", 0.2872, 0.1494, 0.9584], ["O", 0.1464, 0.6038, 0.8977], ["O", 0.1818, 0.5191, 0.7687], ["O", 0.0269, 0.7772, 0.9204], ["O", 0.4864, 0.5556, 0.7128], ["Hf", 0.7551, 0.0062, 0.7151], ["B", 0.2811, 0.2412, 0.65], ["O", 0.0774, 0.3614, 0.7233], ["B", 0.2467, 0.5119, 0.8335], ["O", 0.6731, 0.3053, 0.9615], ["O", 0.8748, 0.2859, 0.9097], ["B", 0.8116, 0.0056, 0.6428], ["O", 0.6533, 0.9946, 0.9123], ["Hf", 0.3323, 0.3449, 0.937], ["O", 0.8549, 0.4867, 0.6725], ["Hf", 0.1199, 0.9705, 0.9415], ["O", 0.6416, 0.5445, 0.6749], ["B", 0.581, 0.1206, 0.8207], ["O", 0.9486, 0.9471, 0.9617], ["O", 0.6493, 0.4556, 0.7416], ["Hf", 0.4948, 0.8598, 0.6566], ["O", 0.0983, 0.6225, 0.6949], ["B", 0.899, 0.338, 0.8854], ["O", 0.183, 0.3348, 0.9593], ["O", 0.9456, 0.009, 0.7189], ["Hf", 0.9881, 0.9694, 0.6786], ["B", 0.9911, 0.0558, 0.8282], ["O", 0.8174, 0.644, 0.6354], ["O", 0.8544, 0.4337, 0.7428], ["Hf", 0.5457, 0.4528, 0.7819], ["O", 0.8385, 0.1357, 0.6334], ["B", 0.8407, 0.491, 0.808], ["Hf", 0.3439, 0.6435, 0.8832], ["Hf", 0.5296, 0.9857, 0.8803], ["O", 0.1756, 0.4193, 0.8134], ["B", 0.2422, 0.7059, 0.6995], ["O", 0.8657, 0.7468, 0.6785], ["O", 0.8886, 0.6075, 0.8864], ["Hf", 0.2875, 0.5002, 0.7363], ["B", 0.1088, 0.4285, 0.7891], ["O", 0.3303, 0.1617, 0.6321], ["B", 0.5683, 0.1405, 0.6918], ["O", 0.244, 0.3334, 0.6346], ["O", 0.3552, 0.292, 0.7268], ["O", 0.366, 0.6742, 0.6358], ["O", 0.7221, 0.6388, 0.7891], ["O", 0.3149, 0.8173, 0.6801], ["B", 0.1058, 0.3674, 0.6943], ["O", 0.1496, 0.832, 0.6337], ["O", 0.4213, 0.2486, 0.7721], ["Hf", 0.0202, 0.6957, 0.6641], ["O", 0.5476, 0.9994, 0.9616], ["O", 0.43, 0.2802, 0.901], ["B", 0.4289, 0.2335, 0.8288], ["O", 0.6303, 0.8047, 0.7252], ["O", 0.0375, 0.545, 0.961], ["O", 0.3762, 0.0504, 0.8854], ["O", 0.4717, 0.8087, 0.8617], ["O", 0.3124, 0.1987, 0.8462], ["Hf", 0.8879, 0.3768, 0.7037], ["B", 0.8371, 0.7156, 0.7732], ["Hf", 0.2893, 0.0007, 0.6608], ["O", 0.7269, 0.3443, 0.6324], ["O", 0.9785, 0.5239, 0.6323], ["O", 0.3107, 0.6782, 0.7199], ["O", 0.1174, 0.885, 0.685], ["B", 0.4677, 0.1796, 0.8984], ["O", 0.6392, 0.1218, 0.7955], ["B", 0.8166, 0.8163, 0.9602], ["O", 0.6965, 0.8281, 0.963], ["Hf", 0.4388, 0.4132, 0.8678], ["O", 0.1437, 0.0621, 0.9054], ["O", 0.3322, 0.4522, 0.8998], ["Hf", 0.1714, 0.6892, 0.9374], ["Hf", 0.1865, 0.0156, 0.8681], ["O", 0.1951, 0.8577, 0.9617], ["O", 0.564, 0.7096, 0.9093], ["O", 0.7433, 0.3958, 0.7936], ["O", 0.8191, 0.6983, 0.9642], ["Hf", 0.7916, 0.2336, 0.7687], ["O", 0.9784, 0.1024, 0.8052], ["O", 0.929, 0.3939, 0.8613], ["Hf", 0.981, 0.0386, 0.7628], ["O", 0.3607, 0.517, 0.847], ["O", 0.6597, 0.2817, 0.6967], ["B", 0.3201, 0.2317, 0.7535], ["O", 0.4149, 0.5007, 0.7682], ["Hf", 0.5354, 0.834, 0.9391], ["B", 0.7591, 0.6406, 0.662], ["O", 0.8108, 0.9913, 0.6743], ["O", 0.926, 0.8551, 0.7762], ["O", 0.8755, 0.6502, 0.7528], ["O", 0.397, 0.3341, 0.6687], ["O", 0.2097, 0.6005, 0.8462], ["O", 0.8102, 0.0565, 0.7598], ["O", 0.5905, 0.1921, 0.9049], ["B", 0.8447, 0.4421, 0.6441], ["O", 0.9911, 0.3177, 0.6774]]}, "definitions": "The barrier for holes is the channel's valence edge less the insulator's, and that for electrons is the insulator's conduction edge less the channel's. By our own rule, the glass's valence edge passes over one filled level for every 20 anions, which in oxides usually puts it 0.2 to 0.7 eV under the highest, and with nitrogen can put it further. Its conduction edge passes over up to as many empty levels that are spread over fewer than ten atoms.", "run_times": ["r²SCAN and HSE06 on the channel's crystal (4 atoms): 11 s on 16 vCPUs (Intel Xeon).", "melt, quench and vibrations of the glass with PET-MAD, 6 runs (110 atoms): 899 to 1,088 s each on 4 vCPUs (Intel Xeon).", "r²SCAN relaxation of the glass in the DFT code, 6 runs (110 atoms): 247 to 1,365 s each on 16 vCPUs (AMD EPYC, Intel Xeon).", "levels of the glass in the DFT code, once with HSE06 and twice with dielectric-dependent PBE0, 6 runs (110 atoms): 320 to 625 s each on 16 vCPUs (AMD EPYC, Intel Xeon).", "melt and quench of the insulator on the channel with PET-MAD, 10 runs (298 atoms): 925 to 2,507 s each on 16 vCPUs (AMD EPYC, Intel Xeon).", "r²SCAN relaxation of the stack in the DFT code, 10 runs (388 atoms): 523 to 1,309 s each on 16 vCPUs (AMD EPYC, Intel Xeon)."]}